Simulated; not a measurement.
{"formula": "BiMnSe2Br", "space_group": "Pnma", "property": "dielectric response", "method": {"name": "r²SCAN+rVV10 finite displacements for the vibrations and the Born charges, by forces and Berry phases, and PBEsol+U (U = 3.9 eV on Mn) perturbation theory for the electronic permittivity, at 0 K, in its magnetic order and averaged over that order's domains", "program": "dft", "known_error": "In our tests on magnetic insulators, nearly all with a U, PBEsol's electronic permittivity on its own structures was typically 17% above the measured one (17 crystals, whose mean errors ran from 5 to 40%), and in CrN, where it stood in as it does here, both permittivities were about 35% above those of one measured film."}, "notes": ["The indices and the reflectance, at normal incidence, hold well below the gap and above the vibrations, and the polarisability is by Clausius and Mossotti's relation. A single permittivity is a mean over directions, and the single index and the reflectance follow from the mean electronic permittivity. The principal indices are listed lowest first, and the birefringence is their spread.", "Tensors have x along a and y in the plane of a and b, and a Born tensor is that of the atom at its site's listed position, with a row for each direction of the field. An element's sites are numbered in the structure's order.", "The listed frequencies are harmonic, at Γ and transverse, with each degenerate set given once. Stability away from Γ wasn't calculated.", "The values leave out spin–orbit coupling.", "The remaining notes are on the crystal's structure and ground state.", "Without spin–orbit coupling, the gap in r²SCAN+rVV10 of a compound of Pb, Bi or Po can be far wider than the real one, as it is in PbTe and Bi₂Te₃.", "With spin–orbit coupling a gap in r²SCAN+rVV10 is usually too narrow, so it needn't be nearer the real one than the gap without.", "r²SCAN+rVV10 can choose the wrong magnetic order, or give one to a crystal that really has none."], "caution": "Some of these results are doubtful; see the notes after them.", "structure": {"cell": {"a": 9.868, "b": 4.022, "c": 12.853}, "sites": [["Bi", "4c", 0.1968, 0.25, 0.0318], ["Mn", "4c", 0.4943, 0.25, 0.76], ["Se", "4c", 0.2487, 0.25, 0.6792], ["Se", "4c", 0.445, 0.25, 0.3814], ["Br", "4c", 0.067, 0.25, 0.3897]], "relaxed_in": "r²SCAN+rVV10", "starting_structure": "a calculated one from the Open Quantum Materials Database"}, "values": {"static_permittivity": 26.5, "electronic_permittivity": 10.2, "ionic_permittivity": 16.3, "refractive_index": 3.19, "principal_refractive_indices": [3.006, 3.075, 3.46], "birefringence": 0.454, "reflectance_below_the_gap": 0.273, "electronic_polarisability_Å3_per_formula_unit": 22.9, "static_permittivity_tensor": [[17.4, 0, 0], [0, 40.5, 0], [0, 0, 21.6]], "electronic_permittivity_tensor": [[9.04, 0, 0], [0, 12.0, 0], [0, 0, 9.45]], "born_charges_e": [{"site": "Bi", "mean": 4.25, "tensor": [[3.44, 0, 0.39], [0, 5.89, 0], [0.5, 0, 3.42]]}, {"site": "Mn", "mean": 2.91, "tensor": [[2.6, 0, 0.29], [0, 2.92, 0], [0.97, 0, 3.2]]}, {"site": "Se1", "mean": -2.56, "tensor": [[-2.13, 0, 0.77], [0, -3.42, 0], [0.81, 0, -2.14]]}, {"site": "Se2", "mean": -2.69, "tensor": [[-2.1, 0, 0.05], [0, -3.4, 0], [0.55, 0, -2.56]]}, {"site": "Br", "mean": -1.91, "tensor": [[-1.81, 0, -0.79], [0, -1.99, 0], [-0.44, 0, -1.93]]}], "infrared_active_frequencies_cm-1": [41, 42, 56, 62, 66, 81, 88, 92, 98, 114, 118, 139, 143, 145, 150, 166, 171, 174, 182, 195, 199, 212], "permittivity_that_each_adds": [0.0, 0.05, 2.5, 0.97, 0.51, 0.03, 3.26, 0.54, 0.68, 1.36, 3.73, 1.35, 0.0, 0.28, 0.01, 0.09, 0.27, 0.13, 0.01, 0.25, 0.05, 0.25], "other_optical_frequencies_cm-1": [33, 36, 37, 40, 41, 58, 60, 61, 65, 67, 71, 80, 89, 89, 90, 101, 104, 108, 124, 124, 135, 136, 139, 144, 145, 147, 154, 158, 166, 175, 181, 188, 188, 204, 212], "highest_polar_longitudinal_frequency_cm-1": 228}, "ground_state": {"method": "r²SCAN+rVV10", "program": "dft", "energy_above_hull_meV_per_atom": 0, "magnetic_order": "antiferromagnetic"}, "notes_on_the_results": {"notes": ["Those differ slightly, which adds to the error of any difference between the runs, and can by itself fail a check.", "Perturbation theory here doesn't take r²SCAN with spin, so the electronic permittivity is PBEsol+U's, on the same structure. HSE06 gave no electronic permittivity. The response to a field didn't converge with the k-points of our usual mesh, and no finer one was run. So PBEsol stood in for HSE06, with a U of 3.9 eV on Mn. In our tests PBEsol+U's value was 8 to 34% above HSE06's in seven magnets, and 81% in one with a narrow gap, so it doesn't compare well with another crystal's in HSE06.", "Of the 16.3 that the ions add to the mean permittivity, 3.73 comes from the vibration at 118 cm⁻¹ (kinetic energy 57% Mn, 21% Br and 19% Se), 3.26 from that at 88 cm⁻¹ (69% Se and 21% Br) and 2.50 from that at 56 cm⁻¹ (42% Bi, 35% Br and 20% Mn). The polar vibrations' mean frequency, weighted by what each adds and taken over inverse squares, is 86 cm⁻¹.", "The lowest optical vibration's kinetic energy is 76% Bi and 19% Se, and the highest one's 58% Se and 40% Mn.", "The structure's symmetry forbids piezoelectricity.", "A comparison in PBEsol, with a U of 3.9 eV on Mn, without dispersion forces, on the crystal relaxed again, gave no result. One of its runs stopped before its end. That relaxation, and any run in PBEsol with phonons or Berry phases, count in this record's times, but not in its values.", "A separate calculation in HSE06, on the structure that is given, and free to go on to a finer k-mesh, gave a mean electronic permittivity of 8.57.", "The remaining notes are on the crystal's structure and ground state.", "The ground state's band edges weren't searched for again with spin–orbit coupling, so its gap with that may be too wide."]}, "run_times": {"this_property": ["r²SCAN+rVV10 finite-difference Γ-point phonons with their ground state (40 atoms, 24 k-points, spin-polarised): 26 min on 16 vCPUs (AMD EPYC).", "r²SCAN+rVV10 single point with Berry-phase polarisation, 31 runs (40 atoms, 36 k-points, spin-polarised): 36 s to 2.4 min each on 16 vCPUs, summing to 48 min.", "HSE06 single point (40 atoms, 6 k-points, spin-polarised): 1.8 min on 16 vCPUs (AMD EPYC).", "HSE06 DFPT permittivity and Born charges with their ground state (40 atoms, 6 k-points, spin-polarised): 2.7 h on 32 vCPUs (AMD EPYC).", "PBEsol+U single point, 3 runs (40 atoms, spin-polarised): from 14 s (12 k-points) to 35 s (40 k-points) on 16 vCPUs (AMD EPYC), summing to 69 s.", "PBEsol+U single point with band energies, 5 runs (40 atoms, 40 k-points, spin-polarised): from 73 s (bands at 28 k-points) to 1.8 min (bands at 49 k-points) on 16 vCPUs (AMD EPYC), summing to 7.0 min.", "PBEsol+U DFPT permittivity and Born charges with their ground state (40 atoms, 6 k-points, spin-polarised): 11 min on 16 vCPUs (AMD EPYC).", "PBEsol+U DFPT permittivity and Born charges with their ground state (40 atoms, 24 k-points, 72-point k-mesh for the density and further k-points of its own for the field's response, spin-polarised): 33 min on 32 vCPUs (Intel Xeon).", "PBEsol+U relaxation (40 atoms, 12 k-points, spin-polarised, 7 steps): 36 s on 16 vCPUs (AMD EPYC).", "PBEsol+U DFPT Γ-point phonons, permittivity and Born charges with their ground state, unfinished (40 atoms, 24 k-points, spin-polarised): 5.0 h on 32 vCPUs (Intel Xeon).", "Together these used 291 vCPU-hours."]}}